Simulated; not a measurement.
{"formula": "Na2CaZrSi2O7F2", "space_group": "P2_1/c", "property": "point defect", "of": {"defect": "S on F's site", "site": ["F", "4e", 0.3742, 0.1267, 0.9879]}, "method": {"name": "DD-RSH-CAM supercell at one k-point, with the atoms held where r²SCAN left them after a search in PBEsol, and corrected for its size", "program": "VASP 6.6.1, with our DFT code for the band gap and the permittivities, and pydefect 0.10.1 for the correction", "known_error": "Four deep acceptors' levels were 0.4 to 1.2 eV deeper than measured."}, "notes": ["The remaining notes are on the crystal's structure and ground state.", "The gap in r²SCAN is typically 20 to 30% too narrow, by our tests."], "caution": "Some of these results are doubtful; see the notes after them.", "structure": {"cell": {"a": 7.276, "b": 10.495, "c": 10.018, "beta": 89.93}, "sites": [["Na", "4e", 0.1139, 0.0743, 0.1182], ["Na", "4e", 0.3721, 0.5648, 0.3781], ["Ca", "4e", 0.1278, 0.7017, 0.1076], ["Zr", "4e", 0.3735, 0.197, 0.3892], ["Si", "4e", 0.097, 0.1193, 0.6697], ["Si", "4e", 0.3457, 0.6203, 0.8345], ["O", "4e", 0.1253, 0.6507, 0.8382], ["O", "4e", 0.1343, 0.5194, 0.226], ["O", "4e", 0.1625, 0.143, 0.5156], ["O", "4e", 0.1666, 0.2363, 0.7648], ["O", "4e", 0.381, 0.0245, 0.2861], ["O", "4e", 0.4126, 0.6464, 0.9859], ["O", "4e", 0.4221, 0.7285, 0.7333], ["F", "4e", 0.1331, 0.611, 0.5168], ["F", "4e", 0.3742, 0.1267, 0.9879]], "relaxed_in": "r²SCAN", "starting_structure": "a measured one from the Crystallography Open Database"}, "values": {"host_band_gap_eV": 9.47, "stable_charges": [3, 1, 0, -1], "further_charges_may_be_stable": true, "transition_levels": [{"charges": "+3/+1", "above_valence_band_eV": 3.25, "below_conduction_band_eV": 6.23}, {"charges": "+1/0", "above_valence_band_eV": 4.05, "below_conduction_band_eV": 5.42}, {"charges": "0/-1", "above_valence_band_eV": 4.75, "below_conduction_band_eV": 4.73}]}, "ground_state": {"method": "r²SCAN", "program": "our DFT code", "energy_above_hull_meV_per_atom": 0, "magnetic_order": "none"}, "notes_on_the_results": {"notes": ["Charges from +3 to −1 were calculated, in a supercell of 120 atoms whose images lie 12.4 Å apart. There, at one mean-value k-point, away from Γ, VASP relaxed 16 defect structures with PBEsol, and then, with r²SCAN, the best at each charge that the defect held. A relaxation stops, often at its first step in the second functional, once it is predicted to gain under 4 meV more in the first or 8 meV in the second, and that gain is counted. One that runs out of steps may have up to 50 meV left. The size correction (after Kumagai and Oba) uses a static permittivity of 7.4 to 13.1 by axis. Of two sites it is on the one that is lowest at a charge of −1, by 0.75 eV in PBEsol. Its other charges were started only there, and on another site its levels may differ.", "VASP then ran DD-RSH-CAM on five of the defect's structures and on the perfect cell, with the atoms held. Those are the states that were stable in r²SCAN or might become so, and the hybrid hasn't tested any other charge. The valence-band top is the perfect cell's highest level, moved by r²SCAN's step from its k-point to the true top, and the gap of 9.5 eV is DD-RSH-CAM's by our DFT code. DD-RSH-CAM's share of exact exchange falls from 100% at short range to 37% at long range, which is the inverse of the crystal's electronic permittivity, and is half way between at 0.4 Å. Where a band edge is made of d levels whose shell isn't full, DD-RSH-CAM's gap can be far too wide: by 1 to 3 eV in the monoxides from MnO to NiO (Liu et al., 2020, J. Phys.: Condens. Matter 32, 015502). In our tests it is 0.7 eV too wide in TiO₂, whose shell is empty, and in LiCoO₂, whose cobalt has no moment, it is 6.5 eV where HSE06 gives 4.2.", "As the Fermi level rises through the gap, the defect's charge goes from +3 to +1, then 0, then −1. (+3/+1) lies 3.25 eV above the valence-band top and 6.23 eV below the conduction-band bottom. It takes more than one electron at once (negative U), and there the charge +2 lies 0.22 eV higher. (+1/0) lies 4.05 eV above the valence-band top and 5.42 eV below the conduction-band bottom. (0/−1) lies 4.75 eV above the valence-band top and 4.73 eV below the conduction-band bottom.", "Counting from the valence-band top, the study from r²SCAN's energies, in HSE06's gap of 6.7 eV, has (+3/+1) at 1.53 eV; (+1/0) at 2.23 eV; (0/−1) at 3.01 eV. That puts (+3/+1) 5.21 eV, (+1/0) 4.50 eV and (0/−1) 3.73 eV below HSE06's conduction-band bottom.", "At a charge of −1, it has 1 Zr at 2.31 Å and 3 Na at 2.52 to 2.56 Å, where F had 1 Zr at 2.10 Å and 3 Na at 2.29 to 2.37 Å, and lies 0.3 Å off the site. At a charge of 0, with one unpaired electron and 85% of the atoms' spin on one S, it has 1 Zr at 2.54 Å, 3 Na at 2.57 to 2.60 Å, 1 O at 3.01 Å and 1 F at 3.05 Å, where F had 1 Zr at 2.10 Å, 3 Na at 2.29 to 2.37 Å, 1 F at 3.06 Å and 1 O at 3.18 Å, and lies 0.3 Å off the site. At a charge of +1, it has 1 O at 1.76 Å, where F had 1 Zr at 2.10 Å and 3 Na at 2.29 to 2.37 Å (of which 3 Na are now 2.54 to 3.37 Å away and 1 Zr is now 2.49 Å away), and lies 0.9 Å off the site. At a charge of +3, it has 2 O at 1.63 Å, where F had 1 Zr at 2.10 Å and 3 Na at 2.29 to 2.37 Å (of which 3 Na are now 2.77 to 3.77 Å away and 1 Zr is now 2.62 Å away), and lies 1.3 Å off the site, and one O atom has moved 0.9 Å towards the defect's site.", "At a charge of +3, DD-RSH-CAM leaves a force of 1.9 eV/Å, net of any in the perfect cell, on an atom, so that state might gain up to some tenths of an eV by relaxing.", "No charge more positive than +3 was calculated, though it may reach one, so a level may be missing. Only the nearest neighbours are listed, so longer bonds may be left out."]}, "run_times": {"this_property": ["Our DFT code, r²SCAN DFPT permittivity and Born charges with their ground state (60 atoms, 16 k-points, further k-points of its own for the field's response): 95 s on 16 vCPUs (Intel Xeon).", "Our DFT code, RPA@r²SCAN dielectric matrix at one q-point with its ground state (60 atoms, 2 k-points, 3,192 empty bands, 100 eV screening cutoff): 17 min on 16 vCPUs (Intel Xeon).", "Our DFT code, DD-RSH-CAM single point (60 atoms, 12 k-points): 4.0 min on 32 vCPUs (Intel Xeon).", "Our DFT code, DD-RSH-CAM's screened stand-in single point with band energies (60 atoms, 12 k-points, bands at 3 k-points): 7.0 min on 32 vCPUs (Intel Xeon).", "Our DFT code, r²SCAN single point (60 atoms, 16 k-points): 8 s on 16 vCPUs (AMD EPYC).", "Our DFT code, HSE06 single point with band energies (60 atoms, 12 k-points, bands at 3 k-points): 5.2 min on 32 vCPUs (Intel Xeon).", "Our DFT code, r²SCAN single point with band energies (60 atoms, 36 k-points, bands at 4 k-points): 39 s on 16 vCPUs (Intel Xeon).", "Our DFT code, r²SCAN DFPT Γ-point phonons, permittivity and Born charges with their ground state (60 atoms, 16 k-points, further k-points of its own for the field's response): 7.2 min on 16 vCPUs (Intel Xeon).", "pydefect, finite-size charge corrections, 21 runs: 2 to 4 s each on 4 vCPUs, summing to 54 s.", "Its runs, timed or not, include those on the perfect crystal, and the semilocal search for the defect's structures."]}}